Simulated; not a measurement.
{"property": "migration barrier of a dopant or an impurity", "host": "Sc2O3", "host_structure": "bixbyite", "guest": "W", "defect": "interstitial W", "charge": 2, "unpaired_electrons": 2, "choice_of_charge": "A rough first look in r²SCAN tried the charges +6, +5, +4, +3 and +2. This one was taken as the lowest of those over part of the gap. It needn't be the stable one at a given Fermi level.", "definition": "The highest point of the lowest path that was found on which the guest can travel without end in at least one direction, counted from the defect's lowest form (a form is a relaxed local minimum), at a fixed charge and spin. As for diffusion in equilibrium, the path needn't pass through that form, though a guest that starts there has to get out of it first. The guest may take a host atom's site while that atom stays beside it (within 3.3 Å for the lowest form, unless the path has a lower one, and about 4.7 Å on the way, or 0.3 Å more in the larger cell). It leaves out the energy to form the defect, and any trapping at others.", "method": "Plane-wave PAW DFT in our DFT code, on the host's r²SCAN lattice, with the supercell fixed and all atoms free. Forms were relaxed from many starts and joined by climbing-image elastic bands, in r²SCAN at 420 eV, in 80 sites with one mean-value k-point. The search then went on from its low forms and hops in 320 sites with the Γ point. In all it took 349 relaxations and 266 bands in r²SCAN. r²SCAN's barrier is from single points on the deciding structures, at 520 eV with one mean-value k-point. HSE06's adds to each of those the change from r²SCAN to HSE06 in the 80-site cell, where both relaxed the forms and the bands. HSE06 had no search of its own. The number of unpaired electrons was held, and a path on which it changes could be lower. A charged cell has a uniform background, and no correction, which would nearly cancel in a barrier. There is no zero-point, thermal, spin–orbit or added dispersion term.", "known_errors": "Against measured barriers of interstitials, r²SCAN missed 13 in covalent semiconductors, mostly silicon, by 0.11 eV on average (at worst 0.75 too low); 5 of H, Li and He in TiO₂, SnO₂ and In₂O₃ by 0.42 eV on average (at worst 1.15 too low); and 10 loosely measured ones, most in nitrides, by 0.43 eV on average (at worst 1.15 too low). HSE06 did about as well. None was of a halogen or in HfO₂, ZrO₂ or Al₂O₃, and a measured barrier can include trapping or be along a harder direction. The search can miss a lower form or path. A second one, with other random starts and twice the effort, moved 3 of 97 barriers by over 0.1 eV. VASP, on the same structures, came within 0.02 eV of 18 r²SCAN barriers of closed-shell defects in hosts with a gap, on average, and 0.11 at worst.", "migration_barrier_eV": {"r2SCAN": 2.66, "HSE06": 2.79}, "r2SCAN_barrier_is_for_travel": "in all three dimensions", "directions": {"about": "These are r²SCAN's as relaxed, and those by extent count from form A. Directions and planes are in the conventional cell, and stand for their equivalents, which together may span more dimensions than one path does. All but the lowest had a lighter search, and so are upper bounds.", "r2SCAN_barriers_by_extent_of_travel_eV": {"in all three dimensions": 2.66}}, "path": {"about": "Structures and energies here are r²SCAN's as relaxed, before the final single points, and energies count from form A. A letter stands for all of a form's copies by symmetry, and a hop may be taken either way. Up to five of the lowest forms are listed, with those on the path. Other atoms than those named may lie well off their sites.", "forms": {"A": {"r2SCAN_energy_eV": 0.0, "is": "W between the sites. Nearest to the guest are 6 O at 2.10 to 2.12 Å."}, "B": {"r2SCAN_energy_eV": 0.25, "is": "W between the sites. Nearest to the guest are 6 O at 2.10 to 2.17 Å and 1 Sc at 2.53 Å."}, "C": {"r2SCAN_energy_eV": 0.78, "is": "W between the sites, with a displaced Sc atom 2.6 Å from it. Nearest to the guest are 3 O at 1.92 Å."}, "D": {"r2SCAN_energy_eV": 1.61, "is": "W between the sites. Nearest to the guest are 6 O at 1.99 to 2.21 Å."}, "E": {"r2SCAN_energy_eV": 1.71, "is": "W 0.3 Å from a site of Sc, with a displaced Sc atom 2.5 Å from it. Nearest to the guest are 6 O at 2.04 to 2.39 Å and 1 Sc at 2.49 Å."}, "F": {"r2SCAN_energy_eV": 1.86, "is": "W 0.9 Å from a site of Sc, with a displaced Sc atom 2.6 Å from it. Nearest to the guest are 4 O at 1.92 to 2.05 Å."}, "G": {"r2SCAN_energy_eV": 1.98, "is": "W between the sites. Nearest to the guest are 6 O at 2.07 to 2.15 Å."}}, "hops": [{"hop": 1, "between": ["B", "F"], "largest_moves": "Sc by 2.0 Å and W by 1.6 Å", "r2SCAN_energies_along_it_eV": [0.25, 1.09, 2.66, 2.37, 2.19, 1.98, 1.86], "is_the_highest": true, "its_moments_or_occupations_change_on_the_way": true}, {"hop": 2, "between": ["F", "E"], "largest_moves": "W by 1.0 Å", "r2SCAN_energies_along_it_eV": [1.86, 2.02, 2.17, 1.89, 1.71]}, {"hop": 3, "between": ["E", "G"], "largest_moves": "W by 1.3 Å", "r2SCAN_energies_along_it_eV": [1.71, 1.85, 2.42, 2.25, 1.98]}, {"hop": 4, "between": ["D", "G"], "largest_moves": "Sc by 1.3 Å and W by 0.5 Å", "r2SCAN_energies_along_it_eV": [1.61, 1.87, 2.13, 2.05, 1.98]}], "a_sequence_of_hops_that_repeats": [1, 2, 3, 4, 4, 3, 2, 1], "at_the_highest_saddle": "Nearest to the guest are 4 O at 1.93 to 2.23 Å.", "r2SCAN_top_of_the_lowest_path_found_that_passes_through_A_as_relaxed_eV": 3.17, "in_HSE06": "Its value is from another path than this one, which comes close in r²SCAN."}, "other_spins_with_energies_over_this_lowest_form": [{"unpaired_electrons": 0, "is_a_closed_shell": true, "lowest_form_eV": {"r2SCAN": 0.14, "HSE06": 0.19}, "top_of_its_path_eV": {"r2SCAN": 2.87, "HSE06": 3.0}}], "r2SCAN_as_relaxed_by_sites_in_the_supercell_eV": {"80": 2.81, "320": 2.66, "80, for the larger cell's form and saddle": 2.81}, "structures": {"about": "The cells are the host's r²SCAN ones. The atoms are those within 4.5 Å of the guest, in Å from it, as r²SCAN relaxed them. The saddle needn't lie beside the lowest form.", "space_group": "Ia-3 (206)", "conventional_cell_ang": [[9.835, 0.0, 0.0], [0.0, 9.835, 0.0], [0.0, 0.0, 9.835]], "supercell_ang": [[-9.835, 9.835, 9.835], [9.835, -9.835, 9.835], [9.835, 9.835, -9.835]], "lowest_form": ["W 0.00 0.00 0.00", "O 1.16 -1.01 -1.43", "O -1.16 1.01 1.43", "O 1.45 1.14 1.06", "O -1.45 -1.14 -1.06", "O 1.06 -1.42 1.17", "O -1.06 1.42 -1.17", "Sc 0.00 -2.63 -0.35", "Sc 0.00 2.63 0.35", "Sc -0.37 0.00 -2.70", "Sc 0.37 0.00 2.70", "Sc -2.70 0.36 -0.03", "Sc 2.70 -0.36 0.03", "O 1.07 3.42 -1.18", "O -1.07 -3.42 1.18", "O 3.43 1.18 -1.06", "O -3.43 -1.18 1.06", "O 1.17 1.07 -3.43", "O -1.17 -1.07 3.43", "O -1.55 3.77 1.09", "O 1.55 -3.77 -1.09", "O -1.10 -1.55 -3.79", "O 1.10 1.55 3.79", "O -3.80 1.10 -1.56", "O 3.80 -1.10 1.56", "Sc 2.47 2.47 -2.47", "Sc -2.47 -2.47 2.47", "Sc 2.48 -2.47 -2.47", "Sc -2.48 2.47 2.47", "Sc 2.48 2.48 2.47", "Sc -2.48 -2.48 -2.47", "Sc -2.47 2.48 -2.48", "Sc 2.47 -2.48 2.48", "O 1.18 3.89 1.53", "O -1.18 -3.89 -1.53", "O 3.89 -1.52 -1.17", "O -3.89 1.52 1.17", "O -1.53 1.18 -3.91", "O 1.53 -1.18 3.91"], "highest_saddle": ["W 0.00 0.00 0.00", "O -1.68 -0.82 0.47", "O 0.78 -0.05 -1.92", "O 0.80 1.92 -0.17", "O 0.55 -2.15 0.21", "Sc -0.57 1.58 -1.79", "O -1.76 1.96 0.13", "Sc -0.52 -1.63 2.04", "O 1.04 -0.19 2.49", "Sc 2.16 -1.53 -1.11", "Sc 2.12 1.35 1.49", "O 3.00 -0.18 0.35", "O -1.86 0.02 -2.49", "Sc -2.96 0.63 1.42", "O -1.65 -0.09 2.99", "Sc -2.98 -1.41 -1.09", "Sc -0.48 -1.44 -3.17", "Sc -0.47 3.41 1.06", "O 0.64 2.49 2.55", "O -1.65 -2.77 -2.00", "O 1.05 -2.73 -2.44", "Sc -0.11 1.00 3.89", "Sc -0.14 -3.88 -1.07", "Sc 2.10 0.65 -3.57", "Sc 2.09 3.49 -1.04", "O 3.45 -0.50 -2.37", "O -4.22 -0.04 -0.11", "O 0.71 -2.94 2.98", "O 3.42 2.52 0.27", "O -1.83 2.88 -2.60", "Sc 2.02 -3.56 1.44", "O -2.07 -2.83 2.59", "O 3.30 -2.89 -0.09", "Sc 4.14 1.00 -1.04", "O 2.95 2.17 -2.43"]}, "warnings_in_any_run_including_those_set_aside": {"cutoff_below_recommended": "The cutoff of 420 eV is below the recommended 500 eV.", "changed_orbitals": "An atom's p, d or f electrons moved to other orbitals or atoms between two SCF runs.", "changed_order": "The magnetic order differs from the initial order or from that of an earlier SCF run.", "changed_spin": "The magnetic moment of an atom or the cell changed by 0.3 Bohr magnetons between two SCF runs.", "neb_electronic_states": "The barrier may be based on energies from two different electronic states.", "neb_end_point": "The last end point is at least 0.476 eV higher than another geometry on the same side of the energy maximum, so the barrier from this end point is underestimated.", "excitonic_instability": "At image 5: This calculation may have missed a lower-energy state that has a band gap or unpaired electrons.", "lost_moment": "An atom or the cell lost its initial magnetic moment."}, "run_times": ["a first look at one charge, with several r²SCAN relaxations side by side, in our DFT code (81 atoms): 370 s on 16 vCPUs (AMD EPYC).", "a stretch of the search, which is many r²SCAN relaxations and elastic bands, in our DFT code, 10 runs (81 to 321 atoms): 1,586 to 7,078 s each on 16 vCPUs (AMD EPYC).", "a stretch of the search, which is many r²SCAN relaxations and elastic bands, in our DFT code, 5 runs (81 to 321 atoms): 1,011 to 6,844 s each on 32 vCPUs (AMD EPYC).", "r²SCAN single point, in our DFT code, 7 runs (81 atoms): 11 to 24 s each on 16 vCPUs (AMD EPYC).", "r²SCAN single point, at the higher cutoff and on the finer mesh, in our DFT code, 8 runs (321 atoms): 153 to 405 s each on 16 vCPUs (AMD EPYC).", "relaxations in r²SCAN and then in HSE06, in our DFT code, 2 runs (81 atoms): 76 to 293 s each on 16 vCPUs (AMD EPYC).", "elastic bands in r²SCAN and then in HSE06, with their ends' relaxations, in our DFT code, 6 runs (81 atoms): 1,018 to 2,761 s each on 16 vCPUs (AMD EPYC).", "HSE06 single point, in our DFT code, 2 runs (81 atoms): 67 to 274 s each on 16 vCPUs (AMD EPYC, Intel Xeon).", "r²SCAN single points that test a closed shell against spin-polarised states, in our DFT code (321 atoms): 637 s on 16 vCPUs (AMD EPYC).", "r²SCAN and HSE06 single points that test a closed shell against spin-polarised states, in our DFT code, 2 runs (81 atoms): 643 to 745 s each on 16 vCPUs (AMD EPYC)."]}